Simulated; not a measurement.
{"property": "adsorption energy", "adsorbate": "SiMe2(NMe2)2", "adsorbate_name": "bis(dimethylamino)dimethylsilane", "adsorbate_formula": "C6H18N2Si", "surface": "bare cubic TaN(100), distorted", "series": ["Adsorption of SiMe2(NMe2)2 on the bare (100) faces of cubic nitrides and carbides, changing the compound"], "definition": "The energy of the slab with one adsorbate, less those of the relaxed clean slab and the free adsorbate, so that a negative one means binding. It has no zero-point, thermal or spin–orbit term.", "method": "Plane-wave PAW DFT, with a dipole correction and Gaussian smearing of 0.2 eV, extrapolated to none. r²SCAN+rVV10 relaxed the slabs at a cutoff of 570 eV with a Γ-centred 3×3 mesh. rev-vdW-DF2 and vdW-DF2 each relaxed the lowest structure and its references again, with no search of its own (so a looser form may be lower in it) and with the slab scaled to its own lattice, at 510 eV (570 for vdW-DF2). The free adsorbate is in a box, at Γ with 0.01 eV of smearing, relaxed from a conformer that the learned potential OrbMol chose. The DFT code's cutoffs are the middle of a smooth edge, and its single points have its search for lower electronic states. The slab's runs have no spin.", "slab": "The slab was cut from the bulk crystal, with 3 atomic layers. The lowest is held at the bulk's places. The best arrangements from annealing with the learned potential PET-MAD-S were at most 0.01 eV lower in DFT. Its cell has 48 Ta and 48 N, and one adsorbate on one side, which is 0.65 per nm².", "search": "The learned potential PET-MAD with D3 and another learned potential proposed poses from 240 starts and 48 further moves. DFT took a few steps in 10 trials, and went on to relax 2. The search was for the whole molecule, and didn't look for its reactions, whose products may lie much lower. Starts were put in contact, so a barrier may lie between the gas and a structure here.", "known_errors": "Against 5 measured energies of small molecules on RuO₂, IrO₂ and TiN, r²SCAN+rVV10 failed our check. It missed them by 0.47 eV on average (41% of their mean), mostly binding too strongly. The other methods' errors in the energies were 31% in rev-vdW-DF2, 17% in vdW-DF2 and 36% in RPBE. None of those adsorbates had Si. Against the RPA on its own structures, on Cu, Ru, Mo and TiN, r²SCAN+rVV10 bound molecules more strongly by 0.42 eV on average (44%, in 38 cases), and atoms and radicals by 0.45 eV (12%, in 17). rev-vdW-DF2 did so by 21% and 13%. In 70 random cases, two searches that were at least as thorough as this one differed by over 0.05 eV in five (by up to 1.2 eV, or about 50%), and in a sixth only one of them found a minimum with the molecule whole. So a lower structure is missed in a few per cent or more. In 25 cases, 1.3 to 2 times the area moved the energy by 0.02 eV on average (1%), and 0.19 at most. On ten metallic faces two more held layers moved CO's and O's energies by 0.06 eV on average (2%), and by 0.13 at most. ", "notes": ["Real cubic TaN has vacancies. This perfect, thin slab distorts, which lifts one top N in four and lowers the energy by about 0.17 eV for each top Ta. That pattern is this cell's, not a measured one, and an adsorbate can change it.", "The energies here count from a higher, metastable form."], "doubts": ["Some of these results are doubtful; see the notes after them."], "adsorption_energy_eV": {"r²SCAN+rVV10": -2.51, "rev-vdW-DF2": -2.04, "vdW-DF2": null}, "why_null": {"vdW-DF2": "It didn't keep this form in that functional. It is split into C4H12NSi (bonded to the surface's N and Ta) and C2H6N (bonded to the surface's Ta). Within the adsorbate 1 Si–N bond opened."}, "agreement": "The 2 functionals agree on the sign. They span 0.47 eV, or 19% of r²SCAN+rVV10's value.", "in_r²SCAN+rVV10": {"geometry": {"about": "A bond here is a distance within 0.4 Å of the sum of two covalent radii, or 0.3 Å with H.", "binding": "2 of its N are each bonded to 1 Ta of the surface; its Si is bonded to 1 N of the surface; 1 of its H is bonded to 1 Ta of the surface; 1 of its C is bonded to 1 Ta of the surface.", "bonds_to_the_surface": {"adsorbate N (which had bonds to 2 C and 1 Si) to surface Ta (which had 5 N among its neighbours)": {"ang": [2.29, 2.29], "bond_index_ICOBI": [0.47, 0.47]}, "adsorbate Si (which had bonds to 2 C and 2 N) to surface N (which had bonds to 5 Ta)": {"ang": [1.78], "bond_index_ICOBI": [0.74]}, "adsorbate H (which had bonds to 1 C) to surface Ta (which had 5 N among its neighbours)": {"ang": [2.27], "bond_index_ICOBI": [0.05]}, "adsorbate C (which had bonds to 3 H and 1 Si) to surface Ta (which had 5 N among its neighbours)": {"ang": [2.81], "bond_index_ICOBI": [0.1]}}, "height_of_its_lowest_N_over_the_outermost_N_ang": 1.66, "its_most_changed_bonds_free_and_adsorbed_ang": {"Si–N": [[1.724, 2.062], [1.724, 2.06]], "Si–C": [[1.871, 1.9], [1.871, 1.888]], "C–N": [[1.445, 1.474], [1.448, 1.473], [1.445, 1.47], [1.448, 1.47]]}, "largest_move_in_the_slab_but_for_H_ang": {"N": 0.3}, "shortest_distance_to_its_periodic_images_ang": 5.65}, "parts_of_the_energy_eV": {"straining_the_slab": 0.48, "straining_the_adsorbate": 3.85, "between_its_periodic_images_without_the_slab": 0.0, "joining_the_two_in_those_shapes": -6.84}, "rVV10's_term_within_the_whole_eV": -0.99, "bader_charges_e": {"net_on_the_adsorbate's_atoms": 0.08, "at_its_closest_bonds_before_and_after": {"adsorbate N (which had bonds to 2 C and 1 Si)": [-1.53, -1.32], "adsorbate Si (which had bonds to 2 C and 2 N)": [3.09, 2.97], "surface N (which had bonds to 5 Ta)": [-1.67, -1.9], "adsorbate H (which had bonds to 1 C)": [0.0, -0.03]}}, "dipole_of_the_free_adsorbate_debye": 0.06, "work_function_clean_and_covered_eV": [3.35, 2.76], "d_band_centre_of_the_clean_site_from_the_fermi_level_eV": {"Ta": 0.56}, "other_relaxed_structures": [{"binding": "2 of its N are each bonded to 1 Ta of the surface.", "closest_bonds": ["adsorbate N (which had bonds to 2 C and 1 Si) to surface Ta (which had 5 N among its neighbours), 2.43 Å", "adsorbate N (which had bonds to 2 C and 1 Si) to surface Ta (which had 5 N among its neighbours), 2.44 Å"], "energy_from_the_same_zero_eV": -2.03}], "structure": {"about": "In Å, from the slab's nearest atom, with z along the outward normal.", "cell_ang": [[12.409, 0.0, 0.0], [0.0, 12.409, 0.0], [0.0, 0.0, 26.0]], "adsorbate": ["Si -0.32 -0.32 1.72", "C 0.12 0.18 3.49", "H -0.78 0.50 4.02", "H 0.53 -0.68 4.03", "H 0.85 0.99 3.57", "C -1.61 -1.70 1.88", "H -1.17 -2.68 2.07", "H -2.40 -1.86 1.13", "H -2.20 -1.43 2.76", "C 2.53 -0.75 2.02", "N 1.37 -1.48 1.49", "C 1.40 -2.80 2.14", "H 3.47 -1.20 1.67", "H 2.53 0.29 1.70", "H 2.55 -0.78 3.12", "H 2.38 -3.28 1.99", "H 0.64 -3.46 1.73", "H 1.24 -2.72 3.22", "C -1.10 2.49 2.08", "N -1.62 1.25 1.47", "C -2.97 1.07 2.03", "H -0.05 2.64 1.82", "H -1.20 2.47 3.17", "H -1.66 3.36 1.72", "H -3.46 0.21 1.60", "H -3.59 1.96 1.83", "H -2.93 0.95 3.12"], "nearest_atoms_of_the_slab": ["N 0.00 0.00 0.00", "Ta -1.48 -1.54 -0.92", "Ta 1.37 -1.53 -0.79", "Ta -1.53 1.37 -0.82", "N -3.22 -0.09 -0.84", "N -3.14 -3.19 -0.85", "N -0.04 -3.22 -0.68", "N -0.02 3.03 -0.67", "N 3.04 -0.08 -0.86", "N -3.16 3.01 -0.83", "N 3.04 -3.19 -0.83", "Ta 4.71 -1.76 -0.94", "Ta -1.50 4.66 -0.96", "Ta 1.37 1.37 -0.95", "Ta -4.86 1.54 -0.96", "Ta 1.36 -4.87 -0.94", "Ta -4.86 -1.73 -0.96", "N -0.09 -6.29 -0.24", "N -6.26 3.02 -0.25", "N -6.31 -0.09 -0.63", "Ta 4.71 1.57 -0.94", "Ta -1.51 -4.85 -0.96", "Ta 1.35 4.68 -0.93", "N 3.03 3.00 -0.84", "N 6.16 -3.20 -0.27"]}}, "as_the_other_functionals_relaxed_it": {"rev-vdW-DF2": {"lattice_longer_by_percent": 0.4, "bond_from_its_N_to_Ta_ang": 2.29}}, "orbital_levels_from_the_vacuum_eV": {"about": "An empty level within 1.2 eV of the vacuum is left out.", "r²SCAN+rVV10": {"free_adsorbate": {"highest_filled": -4.92}}}, "notes_on_the_results": {"doubts": ["It counts as whole, but has 2 Si–N bonds stretched by over 18%, and so has gone part of the way to a reaction."]}, "runs_below": "They are those on the slab with its adsorbate, and any that ran out of memory. The references' had like inputs, and are left out with their warnings. The first steps were stopped after six on purpose, which the DFT code can call a failure.", "run_times": ["run in the DFT code that needed more memory, 12 runs: 126 to 310 s each on 8 vCPUs (AMD EPYC).", "relaxations with a learned potential, and not DFT (123 atoms): 61 s on one shared H100.", "search for poses with the learned potential PET-MAD-S 1.6.0 and D3 (123 atoms): 1,369 s on 16 vCPUs (AMD EPYC).", "r²SCAN+rVV10 first steps from several poses in the DFT code, 3 runs (123 atoms): 1,237 to 2,553 s each on 16 vCPUs (AMD EPYC).", "r²SCAN+rVV10 relaxation, 2 runs (123 atoms): 703 to 1,079 s each on 16 vCPUs (AMD EPYC).", "r²SCAN+rVV10 single point, 2 runs (123 atoms): 577 to 824 s each on 16 vCPUs (AMD EPYC).", "rev-vdW-DF2 relaxation (123 atoms): 1,402 s on 16 vCPUs (AMD EPYC).", "rev-vdW-DF2 single point (123 atoms): 202 s on 16 vCPUs (AMD EPYC).", "vdW-DF2 relaxation (123 atoms): 2,206 s on 16 vCPUs (AMD EPYC).", "vdW-DF2 single point (123 atoms): 222 s on 16 vCPUs (AMD EPYC)."]}